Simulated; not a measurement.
{"series": "Knocking atoms off β-Si₃N₄(0001) with 6.0 NH₂ and 6.0 NH per nm², then modified (added HF: 2 in the cell, or 1.3 per nm²), along the normal", "what_changes": "the kicked atoms", "about": "These values are gathered from the members' own records, and the series may have further members that aren't given here. A pair of members is compared in the methods that have both. The methods disagree on it if two put it in opposite orders, each by more than any stated margin, and it's otherwise too close to tell if one is within that margin. Signs are counted likewise. A percentage is null where the mean size is within the margin. Agreement between methods doesn't show that they're right.", "quantities": [{"quantity": "the least kick that takes it off, in eV", "methods_and_checks": ["Molecular dynamics in r²SCAN in VASP, on few k-points, with each threshold found to within 3%. Where surfaces are compared, each has one site, chosen for its few bonds to the host, and beside a foreign atom if any is. It needn't be the easiest site. A group's atoms all get the same velocity, and the threshold for a recoil of just one of them could be quite different. A sample was searched again in other functionals. Three thresholds in r²SCAN were checked against electron-beam damage. A threshold's largest part is the energy to free an atom, which was checked by 24 elements' cohesive energies, without zero-point or spin–orbit terms. In r²SCAN those are a mean of 0.36 eV (6%) off, and the differences between elements 0.51 eV (25%), of which 94% have the right sign. The three thresholds meet the marks that were set beforehand, and those differences miss theirs, of 20%. Neither check has a surface of this sort, so it's unchecked."], "members": [{"member": "H from atom 148, with 1 bond to F", "note": "After a weaker kick it comes back while moving fast sideways, and might then bounce off.", "r²SCAN": 6.85}, {"member": "HF from atom 162, with 0 bonds to the rest", "note": "Its own record lists doubts.", "r²SCAN": 1.48}, {"member": "NH₃ from atom 129, with 0 bonds to the rest", "note": "Its own record lists doubts.", "r²SCAN": 0.433}]}, {"quantity": "the frozen removal energy, in eV", "methods_and_checks": ["In VASP, on few k-points. The energy to take the kicked atoms far away with every atom frozen, theirs and the slab's, as single points on the r²SCAN structure. The slab and the free atoms are each neutral, and each the lowest that a few starting spins led to. The other methods start from r²SCAN's electronic states, and only rVV10 has long-range dispersion. Nothing relaxes, so it's more than a desorption energy. It can't be measured."], "members": [{"member": "H from atom 148, with 1 bond to F", "r²SCAN": 5.42, "r²SCAN+rVV10": 5.44, "PBEsol": 5.52, "RPBE": 4.99, "HSE06": 5.63}, {"member": "HF from atom 162, with 0 bonds to the rest", "note": "Its own record lists doubts.", "r²SCAN": 1.5, "r²SCAN+rVV10": 1.58, "PBEsol": 1.54, "RPBE": 1.15, "HSE06": 1.42}, {"member": "NH₃ from atom 129, with 0 bonds to the rest", "note": "Its own record lists doubts.", "r²SCAN": 0.43, "r²SCAN+rVV10": 0.54, "PBEsol": 0.44, "RPBE": 0.19, "HSE06": 0.35}], "agreement": {"margin": 0.1, "all methods": {"on_each_member's_sign": {"agree": 3, "disagree": 0}, "on_each_pair's_order": {"agree": 3, "disagree": 0}}, "r²SCAN+rVV10 against r²SCAN": {"on_each_member's_sign": {"agree": 3, "disagree": 0}, "on_each_pair's_order": {"agree": 3, "disagree": 0}, "mean_difference": 0.07, "mean_absolute_difference_as_percent_of_the_mean_size": 2.9, "mean_absolute_difference_in_changes_between_members_as_percent_of_their_mean_size": 1.8}, "PBEsol against r²SCAN": {"on_each_member's_sign": {"agree": 3, "disagree": 0}, "on_each_pair's_order": {"agree": 3, "disagree": 0}, "mean_difference": 0.05, "mean_absolute_difference_as_percent_of_the_mean_size": 2.0, "mean_absolute_difference_in_changes_between_members_as_percent_of_their_mean_size": 1.8}, "RPBE against r²SCAN": {"on_each_member's_sign": {"agree": 3, "disagree": 0}, "on_each_pair's_order": {"agree": 3, "disagree": 0}, "mean_difference": -0.34, "mean_absolute_difference_as_percent_of_the_mean_size": 13.9, "mean_absolute_difference_in_changes_between_members_as_percent_of_their_mean_size": 3.8}, "HSE06 against r²SCAN": {"on_each_member's_sign": {"agree": 3, "disagree": 0}, "on_each_pair's_order": {"agree": 3, "disagree": 0}, "mean_difference": 0.0167, "mean_absolute_difference_as_percent_of_the_mean_size": 5.0, "mean_absolute_difference_in_changes_between_members_as_percent_of_their_mean_size": 5.8}}}]}